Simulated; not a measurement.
{"formula": "CoMoSeO6", "space_group": "P2_12_12", "property": "one free layer's structure and bands, and the energy to peel it off the crystal", "method": {"name": "r²SCAN+U+rVV10 (U = 2.3 eV on Co and 2.7 eV on Mo), with HSE06 for the gap that is marked so", "program": "dft", "known_error": "Layers with moments or a Hubbard U are all but untested against measurement, and in our tests of r²SCAN+rVV10 on others its exfoliation energies lay within the wide scatter of measurements for three crystals and 35% under the one measurement for a fourth, the gaps of 11 monolayers were on average a fifth narrower than tunnelling spectra give on a substrate (which itself narrows them), and the ionisation energies of three dichalcogenides were within 0.15 eV of the usual values on a substrate, so that with the narrow gaps their affinities came out 0.4 to 0.6 eV too large, while wide-gap BN's ionisation energy was 1.5 eV too small. Those tests were all without HSE06."}, "notes": ["X lies along the layer's a, and Y along its b.", "The layer's gap and levels depend on the Hubbard U, and on the program: in our tests on three such layers, two programs' gaps differed by 0.03 to 0.5 eV.", "The layer's values leave out spin–orbit coupling.", "The free layer keeps the order of spins that it has within the crystal, and no other was tried.", "The shortest contact between the crystal's layers is O–O.", "The layer was relaxed with about 14 Å of vacuum between its images, keeping its symmetry, and wasn't tested for distortions or unstable vibrations. Its cell is converged to about 0.3% by its stress, with any steps made between relaxations in fixed cells.", "The space group and the ground state are the bulk crystal's, as are the sizes of the errors in the later notes, though their warnings about the method hold for the layer too.", "The remaining notes are on the crystal's structure and ground state.", "In our tests on oxides, the gap in r²SCAN with a U missed measured ones by 0.5 eV on average, and was about as often too wide as too narrow.", "r²SCAN+U+rVV10 can choose the wrong magnetic order, or give one to a crystal that really has none."], "caution": "Some of these results are doubtful; see the notes after them.", "structure": {"free_layer": {"layer_group_in_its_standard_setting": "p2_12_12", "cell": {"a": 4.903, "b": 5.108, "gamma": 90.01}, "columns": ["element", "x", "y", "height_Å", "moment_within_its_sphere_μB"], "atoms": [["Co", 0.5, 0.5, -0.248, -2.61], ["Co", 0.0, 0.0, 0.248, 2.61], ["Mo", 0.0, 0.5, -2.792, 0.0], ["Mo", 0.5, 0.0, 2.791, 0.0], ["Se", 0.5, 0.0, -2.033, 0.0], ["Se", 0.0, 0.5, 2.033, 0.0], ["O", 0.1704, 0.2881, -3.796, 0.0], ["O", 0.8296, 0.7119, -3.796, 0.0], ["O", 0.2563, 0.6927, -1.802, -0.02], ["O", 0.7437, 0.3073, -1.802, -0.02], ["O", 0.2905, 0.1713, -0.952, -0.01], ["O", 0.7095, 0.8287, -0.952, -0.01], ["O", 0.2095, 0.6713, 0.953, 0.01], ["O", 0.7905, 0.3287, 0.953, 0.01], ["O", 0.2437, 0.1928, 1.803, 0.02], ["O", 0.7563, 0.8072, 1.803, 0.02], ["O", 0.3296, 0.7881, 3.796, 0.0], ["O", 0.6704, 0.2119, 3.796, 0.0]], "relaxed_in": "r²SCAN+U+rVV10 (U = 2.3 eV on Co and 2.7 eV on Mo)"}, "bulk_crystal": {"cell": {"a": 4.942, "b": 5.094, "c": 8.712}, "sites": [["Co", "2a", 0, 0, 0.0267], ["Mo", "2b", 0, 0.5, 0.6807], ["Se", "2b", 0, 0.5, 0.2333], ["O", "4c", 0.1692, 0.2853, 0.5661], ["O", "4c", 0.2075, 0.6721, 0.1095], ["O", "4c", 0.2469, 0.1921, 0.2047]], "relaxed_in": "r²SCAN+U+rVV10 (U = 2.3 eV on Co and 2.7 eV on Mo)", "starting_structure": "a calculated one from the Open Quantum Materials Database"}}, "values": {"exfoliation_energy_meV_per_Å2": 31.7, "exfoliation_energy_meV_per_atom": 44, "layer_band_gap_eV": 3.13, "layer_gap_is_direct": false, "layer_least_direct_gap_eV": 3.43, "layer_valence_top_at": "Γ", "layer_conduction_bottom_at": "X", "layer_band_gap_hse06_eV": 3.93, "layer_ionisation_energy_eV": 8.14, "layer_electron_affinity_eV": 5.02, "layer_magnetic_order": "antiferromagnetic", "layer_thickness_between_outermost_nuclei_Å": 7.59, "layer_strain_when_freed_percent": {"least": -0.8, "greatest": 0.3}, "layer_spacing_in_the_crystal_Å": 8.71, "shortest_contact_between_layers_Å": 2.75}, "ground_state": {"method": "r²SCAN+U+rVV10", "program": "dft", "energy_above_hull_meV_per_atom": 45, "magnetic_order": "antiferromagnetic"}, "notes_on_the_results": {"notes": ["Where the edges lie is less sure than the gap, since other valleys may come close.", "In HSE06, by the DFT code, at the same positions and without spin–orbit coupling, the layer's gap is 3.93 eV. The crystal's gap in HSE06 is 3.79 eV.", "Its electrons with a Hubbard U keep the orbitals that they fill in the crystal."]}, "run_times": {"this_property": ["r²SCAN+U+rVV10 single point, 9 runs (18 atoms, spin-polarised): from 17 s to 35 s (both of those: 100 k-points) on 16 vCPUs, summing to 3.6 min.", "r²SCAN+U+rVV10 relaxation in a fixed cell, 5 runs (18 atoms, 25 k-points, spin-polarised, cell with vacuum): from 34 s (6 steps) to 57 s (7 steps) on 16 vCPUs (Intel Xeon), summing to 3.6 min.", "r²SCAN+U+rVV10 single point with band energies, 2 runs (18 atoms, 25 k-points, spin-polarised, cell with vacuum): 40 s (bands at 20 k-points) and 79 s (bands at 75 k-points) on 16 vCPUs (Intel Xeon).", "HSE06 single point with band energies, 2 runs (18 atoms, spin-polarised): 62 s (32 k-points, bands at 2 k-points) and 66 s (12 k-points, bands at 3 k-points, cell with vacuum) on 16 vCPUs.", "Together these used 3.0 vCPU-hours."]}}